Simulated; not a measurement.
{"fragment": "I2", "formula": "I2", "face": "Al₃Ta(110)", "about": "Part of a network of reactions for the thermal atomic layer deposition of Al3Ta on itself. The slab was cut from the crystal at rev-vdW-DF2's lattice (a = 3.846, c = 8.550 Å), and is 8.1 Å thick, with its lowest 57% of atoms held and Al outermost. In rev-vdW-DF2 it had the lowest surface energy of 23 endings of 9 low-index faces that aren't polar, each in its smallest cell, at chemical potentials midway between those of the film's equilibria with its two neighbouring solids. In rev-vdW-DF2's tests of this slab with Cl, CO and an adatom, a finer k-mesh than the energies' moved an energy of adsorption by up to 0.01 eV (0.7%), a wider cell (where the site was the same) by 0.01 eV (0.6%), and more held layers by 0.04 eV (2.3%), where the percentages are of those energies' mean size.", "method": "Plane-wave PAW DFT. rev-vdW-DF2 made the structures and vibrations, from starts that learned potentials proposed, and r²SCAN+rVV10, optB88-vdW and RPBE are single points on those structures. optB88-vdW is close kin to rev-vdW-DF2, so their agreement shows little, and RPBE has no dispersion, so it binds large fragments too weakly. A star marks what is adsorbed. Each fragment is alone in its cell on a clean face, where a film that grows is crowded and rough. Energies are electronic, with no zero-point energy unless they say so. The slab is Al66Ta18, with its lowest 48 atoms held, in a cell of 1.40 nm² by 27.5 Å, with a dipole correction. Its k-mesh is 2×2 shifted for structures and 3×3 for energies, which are extrapolated from a Gaussian smearing of 0.2 eV. Each energy had a search for lower electronic states. rev-vdW-DF2's also tested for a magnet, and the other methods have spin only where it found one. Free molecules and solids were relaxed in rev-vdW-DF2 too, in cells and meshes of their own, and each method has one cutoff for them and the slab. Atoms count as bonded within 1.22 times the sum of their covalent radii plus 0.1 Å, and hollows of different stacking aren't told apart. Wavenumbers are with the slab held still, so by the reduced mass the stretch of a bond to one of its atoms is too low, by up to about half where that atom is much the lighter.", "search": "The learned potential PET-MAD relaxed 40 starts, which were made by docking it at random sites. It then tried 16 changes to the lowest. Another learned potential relaxed 48 more starts. DFT relaxed 5 of the proposed structures.", "known_errors": ["Against 9 binding energies of H, O and small molecules on Ru, Rh and Ir, derived from measurements, the mean absolute error was 0.33 eV (29% of the mean size) in rev-vdW-DF2, 0.49 (43%) in r²SCAN+rVV10, 0.33 (29%) in optB88-vdW and 0.29 (25%) in RPBE. In rev-vdW-DF2, all of them were too strong. RPBE's error is mostly that of NH₃ and two alkanes, which it binds too weakly or not at all. In rev-vdW-DF2, 7 differences between them of over 0.2 eV (0.61 on average) were 25% off, and 100% had the right sign. So rev-vdW-DF2 missed our pass mark (0.2 eV and 25%, with differences under 50% off and 85% right in sign). Trends between faces are barely tested. No measured case had a halogen, a precursor or a large ligand, or was on Mo or a compound.", "A random 75 early fragments were searched again, about three times as hard and from another seed. In rev-vdW-DF2 that found a state over 0.1 eV lower (3% of a mean formation energy) in 6 of them, by at most 0.8 eV. The larger ones among them had had about 50 to 65 starts on PET-MAD, where later ones have 112."], "first_starts_that_became_something_else_on_PET-MAD": {"2 I*": 30}, "adsorption_energy_eV": {"reaction": "I2(g) → I2*", "rev-vdW-DF2": -1.47, "r²SCAN+rVV10": -1.51, "optB88-vdW": -1.51, "RPBE": -1.04, "range": "0.47 eV, 34% of their mean size (0.04 eV without RPBE)", "signs": "agree"}, "formation_energy_eV": {"reaction": "2 HI(g) → I2* + H2(g)", "rev-vdW-DF2": -1.45, "r²SCAN+rVV10": -1.42, "optB88-vdW": -1.55, "RPBE": -0.97, "range": "0.58 eV, 43% of their mean size (0.13 eV without RPBE)", "signs": "agree"}, "desorption": {"about": "Whole, by detailed balance with an ideal gas, assuming that every collision sticks with no barrier, on 15 sites a nm². It may react sooner. The adsorbate's atoms vibrate harmonically on a rigid slab, with imaginary modes and those under 50 cm⁻¹ raised to that, which understates the entropy of what is loosely bound.", "°C": [200, 300, 400], "rev-vdW-DF2_zero_point_change_on_adsorbing_eV": 0.01, "free_energy_of_adsorption_at_10_Pa_eV": {"rev-vdW-DF2": [-0.31, -0.07, 0.15], "r²SCAN+rVV10": [-0.35, -0.12, 0.11], "optB88-vdW": [-0.35, -0.12, 0.11], "RPBE": [0.12, 0.35, 0.58]}, "log10_rate_constant_per_s": {"rev-vdW-DF2": [0.5, 3.0, 4.8], "r²SCAN+rVV10": [0.0, 2.6, 4.4], "optB88-vdW": [0.0, 2.6, 4.5], "RPBE": [5.0, 6.7, 8.0], "range": [5.0, 4.1, 3.6], "range_without_RPBE": [0.5, 0.4, 0.4]}}, "in_rev-vdW-DF2": {"bonded": "I to 2 Al", "bonds_to_the_slab_Å": {"I2–Al(s)": [2.77, 2.77]}, "own_bonds_Å": {"I1–I2": 3.05}, "bader_charge_e": -0.83, "bader_charges_e": {"I1": -0.35, "I2": -0.48}, "work_function_eV": {"clean": 4.01, "with_it": 5.28}, "largest_move_of_a_slab_atom_Å": 0.08, "wavenumbers_cm-1": "7 8 30 69 76 125", "structure_Å": "I1 0.00 0.00 5.21; I2 0.03 -0.64 2.22; Al(s) -1.40 0.21 0.00; Al(s) 1.46 0.21 0.00"}, "doubts": ["Some of these results are doubtful; see the notes after them."], "notes_on_the_results": {"doubts": ["In DFT 4 of its 5 starts didn't stay whole, and the lowest of those became 2 I*, so this minimum may be a high and short-lived one, whose energy is no guide to how strongly the face binds it."]}, "run_times": ["a search for a fragment's poses with the learned potential PET-MAD (86 atoms): 173 s on 16 vCPUs (Intel Xeon).", "relaxations with a learned potential, and not DFT (86 atoms): 7 s on one shared H100.", "rev-vdW-DF2 relaxation of a slab, 6 runs (84 to 86 atoms): 35 to 663 s each on 16 vCPUs (AMD EPYC, Intel Xeon).", "rev-vdW-DF2 single point on a slab, with a search for lower electronic states, 3 runs (84 to 86 atoms): 17 to 547 s each on 16 vCPUs (AMD EPYC, Intel Xeon).", "r²SCAN+rVV10 single point on a slab, with a search for lower electronic states, 2 runs (84 to 86 atoms): 101 to 137 s each on 16 vCPUs (AMD EPYC).", "optB88-vdW single point on a slab, with a search for lower electronic states, 2 runs (84 to 86 atoms): 38 to 118 s each on 16 vCPUs (AMD EPYC, Intel Xeon).", "RPBE single point on a slab, with a search for lower electronic states, 2 runs (84 to 86 atoms): 43 to 55 s each on 16 vCPUs (AMD EPYC).", "rev-vdW-DF2 force constants of an adsorbate by finite differences in the DFT code (86 atoms): 251 s on 16 vCPUs (Intel Xeon)."]}